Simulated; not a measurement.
{"film": "amorphous Zr₂Al₂O₇", "guest": "Ta", "charge": "0", "method": "Plane-wave PAW DFT in our DFT code, at Γ, in fixed periodic cells with one added atom of the guest. Many starts were proposed by a learned potential, and r²SCAN found every structure here, with a cutoff of 330 eV, coarse grids and a held total spin. Energies are single points at those structures, with a free spin and the program's search for lower electronic states, in r²SCAN, r²SCAN+rVV10 and PBEsol at 570 eV, and in HSE06 and DD-PBE0 at 510 eV. (The cutoffs are smooth, and the program's warnings quote their upper ends, 10% higher.) Another method may prefer another site, spin or path than r²SCAN's. DD-PBE0 is PBE0 with 1/ε∞ of exact exchange, here 0.26. A full shell with a wide gap was tested for a magnetic state only in r²SCAN. There is no spin–orbit coupling, and no thermal or zero-point term. A cell's highest filled and lowest empty Kohn–Sham levels are given where they lie at the guest, shifted for its images, which can put them outside the gap.", "cells": "The film is modelled by 6 periodic cells, with no surface, which were chosen from 8 for a low energy and a wide gap. First the learned potential PET-MAD-S 1.6 quenched them from the melt at a median rate of about 60 K/ps, with springs to keep hot anions from pairing. r²SCAN, in an earlier build of our DFT code, then aged each by keeping whichever of over 100 local disturbances lowered it, and r²SCAN+rVV10 relaxed it to zero stress. This record uses 2 of them.", "check_against_measurements": "This film and charge haven't been checked. In the method's main check, which it missed, singly charged ions' barriers in SiO₂ and As₂Se₃ were about a quarter too low. Six looser comparisons were from 56% too low to 31% too high, and four disputed or doubtful measurements were missed by factors of 2 to 9.", "known_errors": "Cells' barriers scatter by a median 21% of their mean. A missed chain leaves a barrier too high, and a missed site too low. Searched twice as hard from another seed, 11 barriers under 2.8 eV moved by a mean of 7% (37% at worst). Higher ones are usually too high: 11 moved by a mean of 12% (39% at worst), mostly downwards. The RPA, at r²SCAN's structures, differed from 113 full shells' barriers by a mean of 4%, and VASP's r²SCAN from 14 barriers by 1%. In cells four times as large, 9 barriers at charge +1 moved by a mean of 1.4%, and 3 other saddles weren't found again. Real films have rarer and deeper traps, and other defects, than a few small cells do.", "film_alone": {"atoms_in_a_cell": {"Al": 20, "O": 70, "Zr": 20}, "density_g_per_cm3": 4.74, "r²SCAN_permittivity_at_Γ_as_a_median_of_three_cells": {"static": 15.85, "optical": 3.91}, "gap_at_Γ_eV": {"r²SCAN": 4.27, "r²SCAN+rVV10": 4.26, "PBEsol": 3.74, "HSE06": 5.4, "DD-PBE0": 6.26}}, "definitions": "A cell's barrier is the highest top on the lowest chain of hops found that takes the guest from its lowest site to a site at least 10 Å away, and counts from the lowest site. The search, in r²SCAN, pulled the guest from the low sites in many directions, ran elastic bands between some of them, converged the saddles that mattered, and relaxed to both sides of each. The other methods were run only at the first site and r²SCAN's one or two highest tops, so they can miss their own highest. It's that atom's own barrier, with no field and no other defect. The charge is the whole cell's, and the barrier has no correction for its images. The film's strain energy is that of its atoms as they stand, with the guest taken away, over the untouched film. Its lasting change compares the last site with the first, each emptied and relaxed. Two of the film's atoms count as bonded up to 0.33 Å over their covalent radii's sum, unless both are Si, Ge, B or P and they share two or more N, O or C neighbours. A bond is listed as broken or made only if their distance also changes by over 0.5 Å, and a metal's contacts with metals, Si or Ge aren't listed.", "this_charge's_mean_energy_over_the_stablest_at_mid-gap_eV": {"r²SCAN": 4.45, "HSE06": 5.87}, "mean_barrier_eV": {"r²SCAN": 5.27, "r²SCAN+rVV10": 5.29, "PBEsol": 4.95, "HSE06": 5.16, "DD-PBE0": 5.18}, "methods_spread_percent_of_r²SCAN's": 6, "methods_agree_on_the_cells'_order": true, "rates": {"about": "log₁₀ of the rate a second of such a move, from each method's mean barrier, with an assumed prefactor of 10¹³ a second, no field, and the film and the charge unchanged. An error of 0.2 eV is 1.5 powers of ten at 400 °C.", "100 °C": {"r²SCAN": -58.2, "r²SCAN+rVV10": -58.4, "PBEsol": -53.9, "HSE06": -56.7, "DD-PBE0": -57.0, "r²SCAN's_slowest_and_fastest_cells": [-69.1, -47.3]}, "400 °C": {"r²SCAN": -26.5, "r²SCAN+rVV10": -26.6, "PBEsol": -24.1, "HSE06": -25.6, "DD-PBE0": -25.8, "r²SCAN's_slowest_and_fastest_cells": [-32.5, -20.4]}}, "by_cell": {"cell 1": {"search": "11 paths that a learned potential proposed, 334 pulls and 14 bands met 218 sites and 50 converged saddles, in 17,724 force calls, of which the last 1,394 gained little or nothing.", "barrier_eV": {"r²SCAN": 4.46, "r²SCAN+rVV10": 4.51, "PBEsol": 4.18, "HSE06": 4.25, "DD-PBE0": 4.26}, "r²SCAN": {"lowest_site": {"film's_bonds_changed": {"broken": {"Al–O": 1, "Zr–O": 4}, "made": {"Al–O": 1, "Zr–O": 4}}, "neighbours_Å": "O 1.95, O 2.10, O 2.13, O 2.15, O 2.19, O 2.21, Zr 2.69", "guest's_Bader_charge_e": 1.82, "cell's_moment_μB": 1.0, "guest's_Hirshfeld_moment_μB": 0.02, "film's_strain_energy_eV": 7.11, "atoms_within_3.6_Å_of_the_guest_xyz": "O 1.04 -1.64 0.21; O -0.23 1.26 -1.66; O -0.97 -1.26 -1.42; O -0.31 -0.22 2.12; O 0.54 1.97 0.81; O -1.78 1.27 0.28; Zr 2.00 1.17 -1.37; Zr 1.11 -1.85 -2.05; Al -1.42 0.15 -2.66; Al -3.11 -0.03 0.16; Zr -0.72 3.07 -0.66; Zr -1.49 1.73 2.33; Al 1.03 -0.92 3.04; O 3.32 -0.41 -0.39; Zr -1.79 -1.86 2.18; O 2.22 0.42 2.67; O -2.86 -0.04 2.04; O -3.00 -1.87 0.36; O 0.08 -0.48 -3.53"}, "highest_top": {"distance_from_the_lowest_site_Å": 6.1, "film's_bonds_changed_since_then": {"broken": {"Al–O": 1, "Zr–O": 4}, "made": {"Al–O": 1, "Zr–O": 5}}, "neighbours_Å": "O 1.88, O 2.08, O 2.18, O 2.57, Zr 2.63, Zr 2.79", "guest's_Bader_charge_e": 1.04, "cell's_moment_μB": 1.0, "guest's_Hirshfeld_moment_μB": 0.55, "highest_filled_level": {"over_the_film's_valence_edge_eV": 2.83, "share_on_the_guest": 0.38}, "lowest_empty_level": {"over_the_film's_valence_edge_eV": 3.82, "share_on_the_guest": 0.28}, "film's_strain_energy_eV": 5.55, "atoms_within_3.6_Å_of_the_guest_xyz": "O -0.95 1.62 0.14; O 1.10 -1.67 0.56; O 1.01 -0.65 -1.82; O -2.28 -0.77 -0.91; Zr -1.09 0.09 -2.39; Zr 1.60 -0.21 2.28; Al -1.19 1.78 1.97; Al 1.92 -1.98 -1.03; O -2.32 0.28 1.85; O 3.09 0.11 0.78; Zr 0.57 3.20 -0.42; O -0.05 1.03 3.15; O 0.37 2.17 -2.49; Al -3.36 0.01 0.33; Zr -0.22 -3.11 1.37"}, "hops": [{"top_eV": 4.17, "neighbours_at_the_top_Å": "O 2.04, O 2.05, O 2.19, O 2.22, O 2.31, Zr 2.69", "next_site_eV": 2.61, "neighbours_there_Å": "O 2.06, O 2.08, O 2.08, O 2.09, O 2.12, O 2.58", "guest_moves_Å": 3.9, "film's_largest_move_Å": 1.2, "lesser_sites_passed": 3}, {"top_eV": 4.22, "top_is": "the highest point of a pull or a band, as no saddle converged", "neighbours_at_the_top_Å": "O 1.99, O 1.99, O 2.17, O 2.19, O 2.31, Zr 2.54, O 2.83, O 2.96", "next_site_eV": 0.5, "neighbours_there_Å": "O 2.07, O 2.17, O 2.18, O 2.22, O 2.22, Zr 2.67, O 2.91", "guest_moves_Å": 3.3, "film's_largest_move_Å": 1.5, "lesser_sites_passed": 5}, {"top_eV": 2.61, "neighbours_at_the_top_Å": "O 2.08, O 2.09, O 2.12, O 2.33, O 2.38, Al 2.79, Zr 2.79, O 2.81, O 2.85", "next_site_eV": 1.14, "neighbours_there_Å": "O 2.10, O 2.12, O 2.15, O 2.19, O 2.27, O 2.31, Zr 2.64, Zr 3.08", "guest_moves_Å": 2.2, "film's_largest_move_Å": 1.7, "lesser_sites_passed": 2}, {"top_eV": 3.8, "neighbours_at_the_top_Å": "O 1.85, O 1.93, O 2.22, O 2.49, O 2.96", "next_site_eV": 1.7, "neighbours_there_Å": "O 2.07, O 2.15, O 2.20, O 2.20, O 2.22, O 2.28, Zr 2.71, Zr 2.77", "guest_moves_Å": 2.4, "film's_largest_move_Å": 1.6, "lesser_sites_passed": 2}, {"top_eV": 4.46, "neighbours_at_the_top_Å": "O 1.88, O 2.08, O 2.18, O 2.57, Zr 2.63, Zr 2.79", "next_site_eV": 2.52, "neighbours_there_Å": "O 2.04, O 2.06, O 2.21, O 2.29, O 2.38, O 2.41, Zr 2.75", "guest_moves_Å": 3.6, "film's_largest_move_Å": 1.1, "lesser_sites_passed": 5}, {"top_eV": 4.15, "top_is": "the highest point of a pull or a band, as no saddle converged", "neighbours_at_the_top_Å": "O 1.98, O 2.04, O 2.08, O 2.16, Zr 2.61, Zr 3.31", "next_site_eV": 2.84, "neighbours_there_Å": "O 1.99, O 2.12, O 2.15, O 2.23, O 2.30, O 2.51, Zr 2.64, Zr 2.64, Zr 2.76", "guest_moves_Å": 3.7, "film's_largest_move_Å": 0.9, "lesser_sites_passed": 5}], "film's_bonds_changed_at_the_end": {"broken": {"Al–O": 1, "Zr–O": 8}, "made": {"Al–O": 2, "Zr–O": 7}}, "lasting_change_in_the_film_eV": -0.07}}, "cell 2": {"search": "4 paths that a learned potential proposed, 336 pulls and 16 bands met 286 sites and 20 converged saddles, in 18,607 force calls, of which the last 6,028 gained little or nothing.", "barrier_eV": {"r²SCAN": 6.08, "r²SCAN+rVV10": 6.07, "PBEsol": 5.73, "HSE06": 6.08, "DD-PBE0": 6.1}, "r²SCAN": {"lowest_site": {"film's_bonds_changed": {"broken": {"Al–O": 6, "Zr–O": 16}, "made": {"Al–O": 10, "Zr–O": 9}}, "neighbours_Å": "O 1.97, O 2.08, O 2.12, O 2.18, O 2.19, O 2.25, O 2.35", "guest's_Bader_charge_e": 2.32, "cell's_moment_μB": 1.0, "film's_strain_energy_eV": 10.41, "atoms_within_3.6_Å_of_the_guest_xyz": "O 1.28 0.91 -1.19; O -0.24 -1.62 1.27; O -1.46 0.27 -1.51; O -0.68 2.07 0.07; O -1.95 0.23 0.97; O 1.44 0.29 1.71; O 1.87 -1.39 -0.32; Al -2.42 1.51 -0.42; Zr 1.71 -0.74 -2.37; Zr -1.26 1.98 2.12; Zr 0.89 -3.12 0.38; Zr 0.66 -1.21 3.14; O -0.88 -3.25 -0.67; Al -1.44 0.96 -3.09"}, "highest_top": {"distance_from_the_lowest_site_Å": 5.8, "film's_bonds_changed_since_then": {"broken": {"Al–O": 11, "Zr–O": 9}, "made": {"Al–O": 9, "Zr–O": 12}}, "neighbours_Å": "O 1.90, O 1.96, O 2.12, O 2.15, O 2.17, O 2.23", "guest's_Bader_charge_e": 2.32, "cell's_moment_μB": 1.0, "guest's_Hirshfeld_moment_μB": 0.91, "highest_filled_level": {"over_the_film's_valence_edge_eV": 3.41, "share_on_the_guest": 0.48}, "film's_strain_energy_eV": 13.98, "atoms_within_3.6_Å_of_the_guest_xyz": "O 1.83 -0.49 -0.05; O -0.42 1.88 -0.35; O -1.19 0.01 1.75; O -0.10 -0.85 -1.97; O -0.34 -2.08 0.51; O -2.11 -0.40 -0.61; Al -2.00 -1.50 0.77; Al 1.61 -2.00 1.01; Zr -1.17 2.13 1.99; Zr -2.30 1.78 -1.38; O 1.61 1.18 -2.53; Al 1.06 3.08 -0.22; Al -1.97 -1.19 -2.33; O 2.61 2.11 -0.18; O 1.25 -1.57 2.72; Al 0.00 -3.24 -1.00; Al 0.91 -0.26 -3.31; O 1.78 -2.94 -0.50; O 2.45 0.48 2.44; Zr 3.29 0.29 -1.35; O -2.85 2.08 0.66"}, "hops": [{"top_eV": 5.72, "top_is": "the highest point of a pull or a band, as no saddle converged", "neighbours_at_the_top_Å": "O 1.82, O 2.03, O 2.09, O 2.17, O 2.19, O 2.26", "next_site_eV": 0.85, "neighbours_there_Å": "O 1.95, O 2.00, O 2.06, O 2.13, O 2.13, O 2.35, O 2.82", "guest_moves_Å": 0.4, "film's_largest_move_Å": 1.5, "lesser_sites_passed": 1}, {"top_eV": 5.77, "neighbours_at_the_top_Å": "O 1.89, O 2.02, O 2.12, O 2.18, O 2.58, O 2.72, O 2.77, O 2.90", "next_site_eV": 0.55, "neighbours_there_Å": "O 1.99, O 2.00, O 2.07, O 2.13, O 2.15, O 2.94", "guest_moves_Å": 2.8, "film's_largest_move_Å": 2.9, "lesser_sites_passed": 5}, {"top_eV": 5.85, "top_is": "the highest point of a pull or a band, as no saddle converged", "neighbours_at_the_top_Å": "O 1.92, O 2.07, O 2.10, O 2.19, O 2.28, O 2.48", "next_site_eV": 3.71, "neighbours_there_Å": "O 1.94, O 1.98, O 2.03, O 2.05, O 2.14, O 2.30", "guest_moves_Å": 4.5, "film's_largest_move_Å": 1.7, "lesser_sites_passed": 5}, {"top_eV": 6.08, "top_is": "the highest point of a pull or a band, as no saddle converged", "neighbours_at_the_top_Å": "O 1.90, O 1.96, O 2.12, O 2.15, O 2.17, O 2.23", "next_site_eV": 3.21, "neighbours_there_Å": "O 1.93, O 2.02, O 2.03, O 2.06, O 2.11, O 2.28", "guest_moves_Å": 1.6, "film's_largest_move_Å": 1.6}, {"top_eV": 5.78, "top_is": "the highest point of a pull or a band, as no saddle converged", "neighbours_at_the_top_Å": "O 1.93, O 1.99, O 2.07, O 2.08, O 2.18, O 2.51", "next_site_eV": 2.25, "neighbours_there_Å": "O 1.92, O 1.93, O 1.96, O 2.06, O 2.85", "guest_moves_Å": 2.2, "film's_largest_move_Å": 1.8, "lesser_sites_passed": 1}, {"top_eV": 5.14, "top_is": "the highest point of a pull or a band, as no saddle converged", "neighbours_at_the_top_Å": "O 1.90, O 1.97, O 1.98, O 2.07, O 2.66", "next_site_eV": 3.47, "neighbours_there_Å": "O 1.95, O 2.03, O 2.09, O 2.14, O 2.27, O 2.30, Zr 2.60", "guest_moves_Å": 5.0, "film's_largest_move_Å": 1.2, "lesser_sites_passed": 3}], "film's_bonds_changed_at_the_end": {"broken": {"Al–O": 13, "Zr–O": 6}, "made": {"Al–O": 11, "Zr–O": 7}}, "lasting_change_in_the_film_eV": 0.89}}}, "doubts": ["Some of these results are doubtful; see the notes after them."], "notes_on_the_results": {"doubts": ["The search in cell 1 was still finding lower chains or sites near its end.", "At the lowest site in cell 2, in r²SCAN, r²SCAN+rVV10, PBEsol, HSE06 and DD-PBE0, an electron lies in the film, away from the guest.", "At the highest top in cell 2, in r²SCAN, r²SCAN+rVV10, PBEsol, HSE06 and DD-PBE0, an electron lies in the film, away from the guest.", "At the highest top in cell 2, the program questions the state or energy in r²SCAN, r²SCAN+rVV10 and PBEsol (unconfirmed_state).", "The highest top in cell 2 is the highest point of a pull or a band, as no saddle converged, so it's rough, and more often too high than too low.", "In cell 2 the guest leaves the film damaged, so a lower way probably exists, which may be a collective one."]}, "run_times": ["further relaxations at one charge, in r²SCAN at the searches' cutoff, in our DFT code, 2 runs (111 atoms): 144 to 182 s each on one H100.", "a stretch of the search for hops, in r²SCAN at the searches' cutoff, in our DFT code, 4 runs (111 atoms): 999 to 3,556 s each on one H100.", "searches for saddles and their ends with a learned potential, and not DFT, 4 runs (111 atoms): 553 to 781 s each on one shared H100.", "saddles from proposed paths, in r²SCAN at the searches' cutoff, in our DFT code, 2 runs (111 atoms): 320 to 747 s each on one H100.", "single points in r²SCAN, with the search for lower states, in our DFT code, 8 runs (110 to 111 atoms): 75 to 1,172 s each on 8 vCPUs (AMD EPYC 9755).", "single points in r²SCAN, then r²SCAN+rVV10, then PBEsol, with the search for lower states, in our DFT code, 4 runs (111 atoms): 272 to 508 s each on 8 vCPUs (AMD EPYC 9755).", "single points in HSE06, then DD-PBE0, with the search for lower states, in our DFT code, 4 runs (111 atoms): 33 to 51 s each on one H100.", "relaxations of the film with the guest taken out, in r²SCAN at the searches' cutoff, in our DFT code, 2 runs (110 atoms): 259 to 348 s each on 4 vCPUs (AMD EPYC 9755).", "bands that could complete a lower chain, in r²SCAN at the searches' cutoff, in our DFT code (111 atoms): 163 s on one H100."]}